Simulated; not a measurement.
{"formula": "MnVO4", "space_group": "Cm", "property": "orbital make-up of the electronic states", "method": {"name": "r²SCAN+U (U = 1.7 eV on Mn and 1 eV on V), with Löwdin's projections of the states", "program": "our DFT code", "known_error": "In our tests on eleven compounds of Cr to Ni, VASP's U, which acts on other orbitals than our DFT code's, gave the d states 1 to 9 points more of the valence edge, in one made the lowest empty state another band's, and moved the d states' centre up by up to 0.4 eV and the anion's p down by up to 0.6 in the five where those were compared, while another choice of orbitals often changes a share by 10 to 60% of itself."}, "notes": ["Our DFT code projects the states on free atoms' orbitals, made orthogonal by Löwdin's method, and our own script averages over energy, so counts and shares are approximate.", "A shell's centre is the mean energy of the middle 80% of its filled states, over all its element's atoms, and its marks are the means around their 10% and 90% points. Its count includes its share of the bonds, so a formally empty shell has one too.", "What a shell has below the lowest energy that is counted, as in the 2s bands of N, O and F, is left out, so its count can be short.", "Energies are from the valence-band top, and states are counted down to −12 eV. A shell may have gaps between its marks, so its centre is a mean and needn't be a level. Weight in a distant band can pull a mark far out, and the centre too.", "The U lowers the filled states of the shell that it acts on and raises the empty ones, so these figures depend on its size.", "The shares of the highest filled and the lowest empty state are means over any states that are degenerate with them. Those within 0.3 eV can differ, since a flatter band nearby can outweigh that state.", "The rest of the states lies in shells that aren't named, such as most elements' outer s, or in no orbital, as between the atoms. Most metals' empty p shells aren't projected on, so their neighbours' counts and shares take in part of that weight.", "The remaining notes are on the crystal's structure and ground state.", "In our tests on oxides, the gap in r²SCAN with a U missed measured ones by 0.5 eV on average, and was about as often too wide as too narrow.", "r²SCAN+U can choose the wrong magnetic order, or give one to a crystal that really has none."], "caution": "The crystal's structure or ground state is in some doubt; see the notes after the results.", "values": {"filled_shells": {"Mn 3d": {"electrons_per_atom": 4.9, "centre_eV": -3.92, "lower_mark_eV": -6.2, "upper_mark_eV": -1.1}, "V 3d": {"electrons_per_atom": 2.8, "centre_eV": -4.58, "lower_mark_eV": -6.3, "upper_mark_eV": -2.0}, "O 2p": {"electrons_per_atom": 4.9, "centre_eV": -3.81, "lower_mark_eV": -6.1, "upper_mark_eV": -1.6}}, "shares_within_0.3_eV_of_the_valence_band_top_percent": {"Mn 3d": 42, "O 2p": 40, "V 3d": 14, "the rest": 5}, "shares_within_0.3_eV_of_the_conduction_band_bottom_percent": {"V 3d": 49, "O 2p": 23, "Mn 3d": 22, "the rest": 6}, "shares_of_the_highest_filled_state_percent": {"Mn 3d": 43, "O 2p": 40, "V 3d": 13, "the rest": 5}, "shares_of_the_lowest_empty_state_percent": {"V 3d": 54, "O 2p": 22, "Mn 3d": 19, "the rest": 5}}, "structure": {"cell": {"a": 8.968, "b": 6.396, "c": 5.721, "beta": 129.38}, "sites": [["Mn", "2a", 0, 0, 0], ["Mn", "2a", 0.4797, 0, 0.2317], ["V", "2a", 0.038, 0, 0.5323], ["V", "2a", 0.5152, 0, 0.7436], ["O", "2a", 0.2814, 0, 0.7735], ["O", "2a", 0.3154, 0, 0.3284], ["O", "2a", 0.6439, 0, 0.1349], ["O", "2a", 0.6813, 0, 0.6964], ["O", "4b", 0.4879, 0.3124, 0.2509], ["O", "4b", 0.4896, 0.3072, 0.7273]], "relaxed_in": "r²SCAN+U (U = 1.7 eV on Mn and 1 eV on V)", "starting_structure": "a calculated one from the Alexandria database"}, "ground_state": {"method": "r²SCAN+U", "program": "our DFT code", "energy_above_hull_meV_per_atom": 39, "magnetic_order": "antiferromagnetic", "kind_of_order_is_decided_in_this_method": false}, "notes_on_the_results": {"notes": ["The remaining notes are on the crystal's structure and ground state.", "The crystal's relaxation began in space group Cc with 12 atoms in the primitive cell, and didn't keep that symmetry.", "Another structure of this formula, one from the Materials Project in space group Imma, lies 34 meV per atom below the crystal.", "Against the structure on which the magnetic orders were first compared, the lowest one's relaxation strains the crystal by up to 4.2% and shifts atoms by up to 0.23 Å.", "The electrons with a U may settle in several states, and this is the lowest that a search found in this cell."]}, "run_times": {"this_property": ["Our DFT code, r²SCAN+U single point with density of states (48 atoms, 75 k-points, 360-point k-mesh for the density of states, spin-polarised): 10 min on 16 vCPUs (AMD EPYC)."]}}